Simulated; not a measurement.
{"formula": "C18H6S3", "space_group": "P2_1", "property": "orbital make-up of the electronic states", "method": {"name": "r²SCAN+rVV10, with Löwdin's projections of the states", "program": "our DFT code", "known_error": "In our tests on 61 crystals, our DFT code and VASP agreed within 0.05 eV on a centre and 1 point on a share nine times in ten, but another choice of orbitals often changes a share by 10 to 60% of itself, and typically moves a centre by 0.1 eV, or by 0.3 for an early metal's d and 0.7 for a metal's p."}, "notes": ["Our DFT code projects the states on free atoms' orbitals, made orthogonal by Löwdin's method, and our own script averages over energy, so counts and shares are approximate.", "A shell's centre is the mean energy of the middle 80% of its filled states, over all its element's atoms, and its marks are the means around their 10% and 90% points. Its count includes its share of the bonds, so a formally empty shell has one too.", "Energies are from the valence-band top, and states are counted down to −12 eV, or −17 for C 2p and S 3p. A shell may have gaps between its marks, so its centre is a mean and needn't be a level. Weight in a distant band can pull a mark far out, and the centre too.", "The shares of the highest filled and the lowest empty state are means over any states that are degenerate with them. Those within 0.3 eV can differ, since a flatter band nearby can outweigh that state.", "The rest of the states lies in shells that aren't named, such as most elements' outer s, or in no orbital, as between the atoms.", "The remaining notes are on the crystal's structure and ground state.", "In a crystal of molecules, the gap in r²SCAN+rVV10 was typically 35 to 45% narrower than by G₀W₀ in our tests."], "values": {"filled_shells": {"C 2p": {"electrons_per_atom": 3.0, "centre_eV": null, "lower_mark_eV": null, "upper_mark_eV": -1.7}, "H 1s": {"electrons_per_atom": 0.7, "centre_eV": -6.54, "lower_mark_eV": -10.6, "upper_mark_eV": -3.8}, "S 3p": {"electrons_per_atom": 4.0, "centre_eV": -3.82, "lower_mark_eV": -8.3, "upper_mark_eV": -0.8}}, "shares_within_0.3_eV_of_the_valence_band_top_percent": {"C 2p": 61, "S 3p": 38, "the rest": 1}, "shares_within_0.3_eV_of_the_conduction_band_bottom_percent": {"C 2p": 90, "S 3p": 4, "the rest": 5}, "shares_of_the_highest_filled_state_percent": {"C 2p": 59, "S 3p": 40, "the rest": 1}, "shares_of_the_lowest_empty_state_percent": {"C 2p": 88, "S 3p": 5, "H 1s": 1, "the rest": 7}}, "structure": {"cell": {"a": 9.659, "b": 7.177, "c": 9.811, "beta": 119.04}, "sites": [["C", "2a", 0.0104, 0, 0.2918], ["C", "2a", 0.0125, 0.6269, 0.0957], ["C", "2a", 0.0314, 0.5274, 0.2255], ["C", "2a", 0.0671, 0.9567, 0.5951], ["C", "2a", 0.0871, 0.456, 0.5286], ["C", "2a", 0.0951, 0.9944, 0.7475], ["C", "2a", 0.1194, 0.4872, 0.6811], ["C", "2a", 0.1416, 0.1839, 0.0125], ["C", "2a", 0.1663, -0.0002, 0.4167], ["C", "2a", 0.1879, 0.5239, 0.3506], ["C", "2a", 0.1961, 0.9879, 0.5717], ["C", "2a", 0.2151, 0.491, 0.5015], ["C", "2a", 0.2465, 0.0604, 0.8483], ["C", "2a", 0.2691, 0.1524, 0.9839], ["C", "2a", 0.2975, 0.6181, 0.3226], ["C", "2a", 0.3524, 0.5523, 0.6317], ["C", "2a", 0.4426, 0.6663, 0.4526], ["C", "2a", 0.4693, 0.6343, 0.605], ["H", "2a", 0.0067, 0.5209, 0.8246], ["H", "2a", 0.1627, 0.2666, 0.1133], ["H", "2a", 0.2616, 0.0199, 0.3901], ["H", "2a", 0.382, 0.2163, 0.0617], ["H", "2a", 0.4214, 0.1867, 0.2997], ["H", "2a", 0.4684, 0.2429, 0.5613], ["S", "2a", 0.2024, 0.6976, 0.1262], ["S", "2a", 0.322, 0.5478, 0.7964], ["S", "2a", 0.3624, 0.0509, 0.7528]], "relaxed_in": "r²SCAN+rVV10", "starting_structure": "a measured one from the Crystallography Open Database"}, "ground_state": {"method": "r²SCAN+rVV10", "program": "our DFT code", "energy_above_hull_meV_per_atom": 205, "magnetic_order": "none"}, "notes_on_the_results": {"notes": ["Part of C 2p lies far down, among the s bands, which pull its lower mark down to −13.0 eV, and can pull its centre too, which comes out at −6.16 eV, so neither is given as a value."]}, "run_times": {"this_property": ["Our DFT code, r²SCAN+rVV10 single point with density of states (54 atoms, 36 k-points, 392-point k-mesh for the density of states): 3.0 min on 16 vCPUs (AMD EPYC)."]}}